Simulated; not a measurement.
{"formula": "ScNi2Zn10", "space_group": "Cmcm", "property": "plasma frequency and Fermi velocity", "method": {"name": "r²SCAN", "program": "The DFT code and BoltzTraP2 26.3.1", "known_error": "In our tests on 28 metals, its plasma frequencies missed the measured ones by 13% in the median and were mostly too high, most of all in the magnets Fe and FeSn, at 1.7 and 2.6 times the measured."}, "notes": ["BoltzTraP2 interpolated the bands from 4913 irreducible k-points. The sums over the Fermi surface are at 300 K, without spin–orbit coupling. The plasma frequency is Drude's, unscreened. All electrons are taken to have one mean free path λ, which isn't calculated. Correlations that make electrons heavier are left out."], "values": {"plasma_frequency_eV": 4.09, "rms_fermi_velocity_1e5_m_per_s": 4.75, "resistivity_times_mean_free_path_1e-16_ohm_m2": 15.2, "lowest_plasma_frequency_eV": 3.76, "highest_plasma_frequency_eV": 4.33, "resistivity_times_mean_free_path_along_best_axis_1e-16_ohm_m2": 14.6, "resistivity_times_mean_free_path_along_worst_axis_1e-16_ohm_m2": 16.4}, "structure": {"cell": {"a": 8.542, "b": 10.019, "c": 8.489}, "sites": [["Sc", "4c", 0, 0.1314, 0.25], ["Ni", "8d", 0.25, 0.25, 0], ["Zn", "8e", 0.227, 0, 0], ["Zn", "8f", 0, 0.1464, 0.5972], ["Zn", "8f", 0, 0.3734, 0.0436], ["Zn", "8g", 0.1552, 0.6299, 0.25], ["Zn", "8g", 0.2284, 0.3694, 0.25]], "relaxed_in": "r²SCAN", "starting_structure": "a calculated one from the Alexandria database"}, "ground_state": {"method": "r²SCAN", "program": "dft", "energy_above_hull_meV_per_atom": 0, "magnetic_order": "none"}, "notes_on_the_results": {"notes": ["The plasma frequency is 4.33 eV along a, 4.16 along c and 3.76 along b, with a root mean square of 4.09. On their own k-mesh, these sums have 0.40 states per eV and atom at the Fermi level.", "The resistivity times λ is 14.6 × 10⁻¹⁶ Ω m² along a, 14.8 along c and 16.4 along b, with a harmonic mean of 15.2."]}, "run_times": {"this_property": ["r²SCAN single point with band energies, 16 runs (26 atoms, 128 k-points): from 33 s (bands at 260 k-points) to 5.5 min (bands at 982 k-points) on 16 vCPUs, summing to 37 min.", "BoltzTraP2, band interpolation and Boltzmann transport, 5 runs (26 atoms, 10 bands): from 3 s (111 irreducible k-points) to 26 s (1,801 irreducible k-points) on 4 vCPUs (AMD EPYC), summing to 43 s.", "BoltzTraP2, band interpolation and Boltzmann transport (26 atoms, 10 bands, 4,913 irreducible k-points): 78 s on 32 vCPUs (AMD EPYC).", "Together these used 11 vCPU-hours."]}}